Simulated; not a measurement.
{"kind": "a ferroelectric domain wall's energy and its barrier to moving", "material": "CdS", "phase": "wurtzite (P6₃mc), whose non-polar parent has flat hexagonal layers. That phase is assumed, and needn't be the stable one, nor switch in practice", "condition": "a bulk crystal strained across its polar axis, by −3% in both directions, with c relaxed, as in a film", "wall": "180° wall on (31-40), an IDB* with a kink every 3½ cells, whose step moves those kinks", "method": "Plane-wave PAW DFT at 0 K, with no applied field and no zero-point energy, in our DFT code, whose builds are named with the runs below. The main method is r²SCAN+rVV10, on whose forces the structures were relaxed. The periodic cell has 140 sites and two walls, and is 34 Å long. Its first two vectors are the single domain's, and its third was free, under that domain's own stress, so that the energies are enthalpies. The two domains were joined at a plane and relaxed, from 3 starts. The learned potential PET-MAD then relaxed 15 shaken or shifted copies of one wall, and DFT tried 1 of the other forms that it found. The step is a climbing elastic band of 7 images, on which one wall moves by 0.97 Å to its next like place, everywhere at once. PET-MAD relaxed 4 starting paths, and DFT 2 of them, with steps that the potential proposed. All that was done again in r²SCAN and PBEsol, each from its own relaxed crystal. The values in LDA and HSE06 are single points on the main method's structures, stretched to each one's own lattice, which tend to agree better than separate relaxations would. Our DFT code's energies are on a 3×2×1 k-mesh through Γ, where the relaxations had it shifted, at a cutoff of 390 eV (300 in HSE06). Its search for lower electronic states was on for each of those points, which were closed shells, without spin. A real wall moves far more easily, by small nuclei and with the help of heat.", "numerical_checks": "In a few early wurtzites and PbTiO₃, VASP's wall energies and barriers on the same structures lay within 3% of these. In 19 walls a search three times as wide changed no energy by over 0.1%, and lowered no barrier by over 3.4 mJ/m² (7%). In short cells of 17 wurtzites and PbTiO₃ the RPA's wall energies lay 3 to 14% over r²SCAN's, and its barriers within 9%. In AgI, CuI and CuBr its energies were 25 to 290% higher, and its barriers up to 41%. In nine fluorites its energies lay within 3%, but for the Pbca wall's, which were about 10 mJ/m² (35 to 71%) lower, and its barriers were up to 54% higher. In longer cells GaN's values moved by under 1%, and the energy and barrier of PbTiO₃'s 90° wall by 1.5 and 11%.", "series": ["The 180° wall on (31-40), an IDB* with a kink every 3½ cells, whose step moves those kinks, in bulk CdS that is strained across its polar axis, changing the biaxial strain"], "lab_check": "No measured barrier or binding energy was found, nor any directly measured wall energy, so those are unchecked. The main method met five of six marks on walls' structure and gap, which were set beforehand. At GaN's (10-10) wall one domain's Ga layers lie 7.5 pm along c from the other's N layers, against a measured 8 ± 1 (7% less), and the wall expands by 4.7 pm, against 0 ± 4, which is the miss (1.7% of the planes' spacing; Labat et al., doi:10.1021/acsnano.5b03857). That plane is lower than (11-20), as is seen. The gap there is unchanged within 0.4%, where luminescence suggests a fall of 0.55% (arXiv:1607.04036). That met its mark only barely, so small changes of a gap shouldn't be trusted. In GaN with 31% Sc, the steps between facing columns are 2% larger for the metals, and 15% smaller for N, than those imaged in a film that its authors modelled at that share (arXiv:2312.08645).", "wall_energy_mJ_per_m2": {"r²SCAN+rVV10": 165.0, "r²SCAN": 144.5, "PBEsol": 141.9, "LDA": 167.7, "HSE06": 129.8}, "barrier_to_one_step_mJ_per_m2": {"r²SCAN+rVV10": 63.4, "r²SCAN": 61.7, "PBEsol": 66.4, "LDA": 72.8, "HSE06": 61.5}, "agreement": "The methods agree on the sign of the wall's energy, and span 23% of the largest value. The methods agree on the sign of the barrier, and span 16% of the largest value.", "frame": "The wall lies in the xy plane, with the domain A above it and B below, and a step moves it upwards, so that B grows. From the non-polar parent, A's cations are shifted against its anions towards +x, and B's towards −x, and at a 90° wall both towards +z as well. A row is a line of atoms along x.", "in_r²SCAN+rVV10": {"single_domain": {"lattice_Å": {"a": 4.019, "c": 6.937}, "tensile_stress_GPa": {"a": -2.8, "c": 0.0}, "change_of_polarisation_as_the_wall_passes_by_Berry_phases_µC_per_cm2": 119.0}, "expansion_across_the_wall_pm": 13, "offset_of_A's_cation_lattice_from_B's_along_x_and_y_pm": [118, -2], "rows_across_the_wall": {"columns": "element, height above the wall (Å), shift along x (Å) from the middle of its three anions in the basal plane and the two along c", "rows": ["Cd -7.9 -0.955", "Cd -7.6 -0.954", "Cd -6.9 -0.954", "Cd -6.6 -0.953", "Cd -6.0 -0.962", "Cd -5.6 -0.951", "Cd -5.0 -0.966", "Cd -4.7 -0.958", "Cd -4.0 -0.964", "Cd -3.7 -0.953", "Cd -3.1 -0.957", "Cd -2.7 -0.942", "Cd -2.1 -0.792", "Cd -1.8 -0.945", "Cd -1.1 -0.800", "Cd -0.8 -0.768", "Cd -0.2 -0.785", "Cd 0.2 0.785", "Cd 0.8 0.768", "Cd 1.1 0.800", "Cd 1.8 0.945", "Cd 2.1 0.792", "Cd 2.7 0.942", "Cd 3.1 0.958", "Cd 3.7 0.954", "Cd 4.0 0.963", "Cd 4.7 0.958", "Cd 5.0 0.965", "Cd 5.6 0.951", "Cd 6.0 0.963", "Cd 6.6 0.952", "Cd 6.9 0.955", "Cd 7.6 0.955", "Cd 7.9 0.954", "Cd 8.5 0.955"]}, "bonds_and_charges": {"about": "An ion's neighbours are the counter-ions within 1.27 times the mean of its three shortest bonds.", "in_a_domain": {"Cd": {"ions_by_number_of_neighbours": {"4": 2}, "shortest_mean_longest_bond_Å": [2.509, 2.51, 2.514], "least_and_most_Bader_charge": [0.93, 0.93]}, "S": {"least_and_most_Bader_charge": [-0.93, -0.93]}}, "within_2.9_Å_of_the_wall": {"Cd": {"ions_by_number_of_neighbours": {"4": 12}, "shortest_mean_longest_bond_Å": [2.471, 2.506, 2.557], "least_and_most_Bader_charge": [0.93, 0.94]}, "S": {"least_and_most_Bader_charge": [-0.94, -0.93]}}, "the_same_at_the_top_of_the_step": {"Cd": {"ions_by_number_of_neighbours": {"3": 1, "4": 11}, "shortest_mean_longest_bond_Å": [2.451, 2.503, 2.615], "least_and_most_Bader_charge": [0.93, 0.94]}, "S": {"least_and_most_Bader_charge": [-0.99, -0.92]}}}, "step": {"wall's_area_in_the_cell_Å2": 100.5, "images'_energies_meV": [0, 95, 314, 398, 290, 398, 313, 97, 0], "share_of_the_step's_dipole_by_formal_charges": [0.0, 0.08, 0.2, 0.32, 0.5, 0.68, 0.8, 0.92, 1.0], "furthest_move": "Cd, by 1.12 Å", "order": "The cell's 2 moving rows go one after another.", "field_that_would_tilt_every_image_below_the_start_to_first_order_MV_per_cm": 22.0}}, "in_r²SCAN": {"lattice_Å": {"a": 4.038, "c": 6.96}, "tensile_stress_GPa": {"a": -2.9, "c": 0.0}, "change_of_polarisation_as_the_wall_passes_by_Berry_phases_µC_per_cm2": 117.2}, "in_PBEsol": {"lattice_Å": {"a": 4.001, "c": 6.902}, "tensile_stress_GPa": {"a": -2.9, "c": 0.0}, "change_of_polarisation_as_the_wall_passes_by_Berry_phases_µC_per_cm2": 119.2}, "band_edges": {"about": "On the k-mesh, with the potentials lined up in the middles of the domains.", "r²SCAN+rVV10": {"gap_of_a_single_domain_eV": 1.515, "gap_of_the_cell_with_walls_eV": 1.55, "shifts_of_its_valence_and_conduction_edges_eV": [0.02, 0.06]}, "HSE06": {"gap_of_a_single_domain_eV": 2.107, "gap_of_the_cell_with_walls_eV": 2.145, "shifts_of_its_valence_and_conduction_edges_eV": [0.02, 0.06]}}, "structure_in_r²SCAN+rVV10": {"about": "The atoms within 5.5 Å of the plane where the domains were joined, in Å.", "cell": [[6.937, 0.0, 0.0], [0.0, 14.492, 0.0], [0.0, 8.313, 34.053]], "atoms": ["Cd 2.866 -1.239 -5.074", "S 0.357 -1.220 -5.024", "Cd -0.596 7.164 -4.729", "S 3.829 7.129 -4.742", "Cd 2.869 9.351 -4.093", "S 0.358 9.379 -4.047", "Cd -0.590 3.264 -3.759", "S 3.842 3.245 -3.809", "Cd 2.880 5.452 -3.128", "S 0.375 5.484 -3.130", "Cd -0.583 -0.649 -2.757", "S 3.848 -0.684 -2.825", "Cd 2.890 1.543 -2.273", "S 0.340 1.583 -2.175", "Cd -0.582 9.942 -1.777", "S 3.850 9.903 -1.843", "Cd 2.887 12.123 -1.273", "S 0.340 12.168 -1.169", "Cd -0.551 6.092 -0.903", "S 3.831 6.014 -0.894", "Cd 2.905 8.219 -0.271", "S 0.356 8.275 -0.184", "Cd 0.557 2.130 0.274", "S 3.106 2.073 0.186", "Cd 4.012 4.258 0.901", "S -0.370 4.336 0.892", "Cd 0.574 12.719 1.282", "S 3.121 12.673 1.178", "Cd 4.043 0.408 1.782", "S -0.388 0.447 1.847", "Cd 0.571 8.809 2.273", "S 3.121 8.769 2.176", "Cd 4.043 10.999 2.768", "S -0.387 11.033 2.833", "Cd 0.581 4.899 3.126", "S 3.087 4.867 3.128", "Cd 4.051 7.087 3.758", "S -0.381 7.105 3.807", "Cd 0.592 0.996 4.099", "S 3.103 0.970 4.053", "Cd 4.057 3.187 4.727", "S -0.369 3.221 4.739", "Cd 0.595 11.588 5.083", "S 3.105 11.569 5.036"]}, "run_times": ["r²SCAN+rVV10 relaxation of the unit cell in our DFT code, with starts or steps proposed by the learned potential PET-MAD, and its Berry phases, 2 runs (4 atoms): 56 to 83 s each on 8 vCPUs (Intel Xeon).", "r²SCAN+rVV10 relaxations and elastic bands of a clean wall in our DFT code, with starts or steps proposed by the learned potential PET-MAD (140 atoms): 6,806 s on 16 vCPUs (Intel Xeon).", "r²SCAN+rVV10 single points in our DFT code, with a search for lower electronic states (140 atoms): 236 s on 16 vCPUs (Intel Xeon).", "LDA relaxation of the unit cell in our DFT code, with starts or steps proposed by the learned potential PET-MAD, and its Berry phases, 2 runs (4 atoms): 25 to 42 s each on 8 vCPUs (AMD EPYC).", "LDA single points in our DFT code, with a search for lower electronic states (140 atoms): 154 s on 16 vCPUs (AMD EPYC).", "HSE06 relaxation of the unit cell in our DFT code, with starts or steps proposed by the learned potential PET-MAD, 2 runs (4 atoms): 26 to 45 s each on 8 vCPUs (AMD EPYC, Intel Xeon).", "HSE06 single points in our DFT code, with a search for lower electronic states (140 atoms): 64 s on one H100.", "r²SCAN relaxation of the unit cell in our DFT code, with starts or steps proposed by the learned potential PET-MAD, and its Berry phases, 2 runs (4 atoms): 27 to 82 s each on 8 vCPUs (AMD EPYC, Intel Xeon).", "r²SCAN relaxations and elastic bands of a clean wall in our DFT code, with starts or steps proposed by the learned potential PET-MAD (140 atoms): 9,610 s on 16 vCPUs (Intel Xeon).", "r²SCAN single points in our DFT code, with a search for lower electronic states (140 atoms): 201 s on 16 vCPUs (AMD EPYC).", "PBEsol relaxation of the unit cell in our DFT code, with starts or steps proposed by the learned potential PET-MAD, and its Berry phases, 2 runs (4 atoms): 18 to 55 s each on 8 vCPUs (AMD EPYC, Intel Xeon).", "PBEsol relaxations and elastic bands of a clean wall in our DFT code, with starts or steps proposed by the learned potential PET-MAD (140 atoms): 3,187 s on 16 vCPUs (Intel Xeon).", "PBEsol elastic band in our DFT code, repeated with more images, with starts or steps proposed by the learned potential PET-MAD (140 atoms): 3,848 s on 16 vCPUs (Intel Xeon).", "PBEsol single points in our DFT code, with a search for lower electronic states (140 atoms): 164 s on 16 vCPUs (AMD EPYC)."]}